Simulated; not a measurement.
{"formula": "NiV2O6", "space_group": "C2/m", "property": "lattice thermal conductivity", "of": {"temperature_K": 600}, "method": {"name": "the phonons' Boltzmann equation with three-phonon, four-phonon and isotope scattering but none by spins, and wave-like tunnelling between branches, on forces from r²SCAN+U", "program": "The DFT code, phono3py 4.13 and FourPhonon 1.3, with our own scripts for the force constants", "known_error": "In our test of r²SCAN near 300 K on 7 crystals with such strongly damped phonons, it was typically a factor of 1.4 from the measured value, and mostly too low. None of those was a metal or a magnet, or held hydrogen."}, "notes": ["The crystal is taken as perfectly ordered, and any mixing of its elements on one kind of site, as in a solid solution, would usually lower the conductivity, and greatly if their masses differ widely.", "The conductivity is a mean over directions, for the perfect lattice as it is at 0 K, whether or not that survives to this temperature.", "The force constants were fitted to the forces in 78 randomly displaced supercells, with Born charges found by perturbation theory with PBEsol+U, on the crystal as relaxed in that, with a U of 6.2 eV on Ni and 2.4 eV on V.", "The forces are those of the antiferromagnetic state that was calculated, at 0 K. Heat that the spins carry is left out, and so is their scattering of phonons. That scattering would lower the lattice's part, above all where the spins are disordered. In our test at 300 K, MnF₂, MnO and MnTe, and NiO and Fe₂O₃ with a U, came out at 0.7 to 1.4 times their measured conductivities, but Cr₂O₃ at 3.4 times.", "The strongest bonds set the cubic forces' share, which says little of a loosely held atom.", "The carriers' medians are weighted by the heat that each mode carries, and that of the free path needn't be the product of the other two. These medians follow whichever modes still carry the heat, so more scattering can raise them.", "The carriers' speed along a direction is only its part that way, and the figures that name no direction are of the mean.", "Branches are counted from the lowest at each wavevector.", "The phonons' mesh has 1,050 wavevectors, and a listed mode's share of the heat is that of all its equivalent wavevectors together. The modes nearest Γ also stand for the longer waves that the mesh misses, so their shares, and those of the lowest frequencies, depend on the mesh. The four-phonon rates are sampled at random, so the lifetime and share of a mode that is scattered mostly that way can be far off.", "Tunnelling between branches is in the conductivity, and is left out of the shares of the heat and of the medians.", "An element's sites are numbered in the order in which the structure lists them.", "The heat capacity and the diffusivity too are the vibrations' alone.", "Wavevectors q are in the reciprocal axes of the conventional cell.", "The remaining notes are on the crystal's structure and ground state.", "In our tests on oxides of divalent Mn or Ni, the gap in r²SCAN with a U was mostly too narrow, by up to 1.8 eV.", "r²SCAN+U can choose the wrong magnetic order, or give one to a crystal that really has none."], "caution": "Some of these results are doubtful; see the notes after them.", "values": {"conductivity_W_per_m_K": 3.1, "conductivity_by_axis_W_per_m_K": {"a": 3.0, "b": 4.1, "c": 2.6}, "principal_conductivities_W_per_m_K": [2.0, 3.2, 4.1], "isotopically_pure_conductivity_W_per_m_K": 3.1, "conductivity_in_100_nm_grains_W_per_m_K": 2.8, "conductivity_by_axis_within_one_100_nm_grain_W_per_m_K": {"a": 2.6, "b": 3.8, "c": 2.4}, "frequency_below_which_heat_is_carried_in_100_nm_grains_cm-1": {"50%": 116, "90%": 750}, "percent_of_heat_by_the_lowest_three_branches_in_100_nm_grains": 54, "lattice_thermal_diffusivity_mm2_per_s": 0.92, "isochoric_heat_capacity_MJ_per_m3_K": 3.39, "heat_carriers": {"median_free_path_nm": 3.2, "median_speed_km_per_s": 3.5, "median_lifetime_ps": 0.95, "percent_of_heat_capacity_that_carries_half_the_heat": 2.4}, "heat_carriers_along_the_best_direction": {"median_speed_km_per_s": 3.2, "median_lifetime_ps": 0.49, "percent_of_heat_capacity_that_carries_half_the_heat": 2.5}, "heat_carriers_along_the_worst_direction": {"median_speed_km_per_s": 2.1, "median_lifetime_ps": 0.78, "percent_of_heat_capacity_that_carries_half_the_heat": 1.6}, "frequency_below_which_heat_is_carried_cm-1": {"50%": 100, "90%": 719}, "percent_of_heat_by_frequency_cm-1": {"0 to 100": 50, "100 to 200": 17, "200 to 300": 5, "300 to 400": 6, "400 to 500": 4, "500 to 600": 3, "600 to 700": 5, "700 to 800": 3, "800 to 900": 4, "over 900": 3}, "percent_of_heat_by_branch": {"1": 20, "2": 23, "3": 17, "4": 3, "5": 2, "6": 1, "7 to 27": 34}, "modes_that_carry_the_most_heat": [{"branch": 2, "at": "q = (0, 1/15, 0)", "equivalent_wavevectors": 2, "frequency_cm-1": 26, "speed_km_per_s": 4.0, "lifetime_ps": 41, "percent_of_heat": 3.6}, {"branch": 2, "at": "q = (1/5, 0, −1/7)", "equivalent_wavevectors": 2, "frequency_cm-1": 33, "speed_km_per_s": 3.7, "lifetime_ps": 32, "percent_of_heat": 2.8}, {"branch": 3, "at": "q = (1/5, 0, 0)", "equivalent_wavevectors": 2, "frequency_cm-1": 39, "speed_km_per_s": 5.0, "lifetime_ps": 11, "percent_of_heat": 1.8}, {"branch": 1, "at": "q = (1/5, 0, −1/7)", "equivalent_wavevectors": 2, "frequency_cm-1": 29, "speed_km_per_s": 4.0, "lifetime_ps": 17, "percent_of_heat": 1.7}, {"branch": 3, "at": "q = (0, 0, 1/7)", "equivalent_wavevectors": 2, "frequency_cm-1": 40, "speed_km_per_s": 6.1, "lifetime_ps": 6.1, "percent_of_heat": 1.4}, {"branch": 1, "at": "q = (1/5, 0, 0)", "equivalent_wavevectors": 2, "frequency_cm-1": 16, "speed_km_per_s": 4.4, "lifetime_ps": 11, "percent_of_heat": 1.4}, {"branch": 2, "at": "q = (1/5, 1/15, 0)", "equivalent_wavevectors": 4, "frequency_cm-1": 34, "speed_km_per_s": 3.3, "lifetime_ps": 12, "percent_of_heat": 1.3}, {"branch": 3, "at": "q = (1/5, 1/15, −1/7)", "equivalent_wavevectors": 4, "frequency_cm-1": 76, "speed_km_per_s": 6.4, "lifetime_ps": 3.1, "percent_of_heat": 1.3}], "heat_capacity_weighted_anharmonic_linewidth_percent_of_frequency": 7.2, "cubic_forces_at_classical_thermal_displacements_percent_of_harmonic": 21, "four_phonon_percent_of_heat_carrying_phonons_scattering": 15, "tunnelling_percent_of_conductivity": 23}, "structure": {"cell": {"a": 9.295, "b": 3.416, "c": 6.719, "beta": 111.31}, "sites": [["Ni", "2a", 0, 0, 0], ["V", "4i", 0.1959, 0, 0.663], ["O", "4i", 0.0415, 0, 0.7319], ["O", "4i", 0.31, 0, 0.437], ["O", "4i", 0.351, 0, 0.8896]], "relaxed_in": "r²SCAN+U (U = 2.4 eV on Ni and 1 eV on V)", "starting_structure": "a calculated one from the Open Quantum Materials Database"}, "ground_state": {"method": "r²SCAN+U", "program": "dft", "energy_above_hull_meV_per_atom": 11, "magnetic_order": "antiferromagnetic", "kind_of_order_is_decided_in_this_method": false}, "notes_on_the_results": {"notes": ["The direction of the lowest principal value lies 25° from the normal to a and b.", "The conductivity would be 15% higher without four-phonon scattering, and 1% lower in the relaxation-time approximation.", "Our own correction for the longest sound waves, which phono3py's mesh samples poorly, gives 8% of the conductivity.", "The grains' walls are taken to scatter every phonon. The conductivity in grains includes 0.72 W/(m K) of tunnelling, which was calculated again with the walls' scattering added to the modes' widths. The values by axis within one grain include tunnelling.", "Tunnelling isn't calculated again for the mean values without four-phonon scattering and with one isotope of each element, but is held at 0.71 W/(m K).", "By the fitted force constants, the lowest optical mode at Γ is 135 cm⁻¹, moving the atoms mostly along b, with 73% of its kinetic energy on Ni and 21% on V; and the lowest mode of the waves that double the cell, at q = (0, 0, 1/2), is 38 cm⁻¹, with 38% of its kinetic energy on V, 33% on O (16% on O1 and 14% on O3) and 29% on Ni. Under 40 cm⁻¹ the fit can be off by tens of cm⁻¹, and can hide a weak instability. A mode can be low because its atoms are heavy, so these shares needn't show which atom is held most loosely.", "At 600 K its phonons are strongly damped. Heat then also shifts their frequencies, which is left out, and can change the value by a third or more.", "A separate calculation of its harmonic spectrum, by frozen waves, found no imaginary mode at its own wavevectors.", "The remaining notes are on the crystal's structure and ground state.", "Another structure of this formula, a measured one (COD 2002496) in space group P-1, lies 11 meV per atom below the crystal.", "The magnetic order is undecided, since the lowest states are too close to rank with confidence.", "The gap depends on the order: in r²SCAN+U and on the same k-points, another state, with a net moment of 2.0 μB per formula unit, has a gap that is 0.14 eV narrower."]}, "run_times": {"this_property": ["Drawing of randomly displaced supercells: 2 s on 4 vCPUs (Intel Xeon).", "r²SCAN+U single point, 82 runs (spin-polarised): from 11 s (54 atoms, 4 k-points) to 51 s (90 atoms, 2×2×2 k-mesh) on 16 vCPUs (AMD EPYC), summing to 34 min.", "PBEsol+U single point (18 atoms, 64 k-points, spin-polarised): 14 s on 4 vCPUs (AMD EPYC).", "PBEsol+U single point (18 atoms, 225 k-points, spin-polarised): 11 s on 16 vCPUs (AMD EPYC).", "PBEsol+U relaxation (18 atoms, 64 k-points, spin-polarised, 9 steps): 14 s on 16 vCPUs (AMD EPYC).", "PBEsol+U single point with band energies, 3 runs (18 atoms, 225 k-points, spin-polarised): from 10 s (bands at 30 k-points) to 14 s (bands at 47 k-points) on 16 vCPUs (AMD EPYC), summing to 38 s.", "PBEsol+U DFPT permittivity and Born charges with their ground state (18 atoms, 96 k-points, further k-points of its own for the field's response, spin-polarised): 46 s on 16 vCPUs (AMD EPYC).", "phono3py and FourPhonon, phonon Boltzmann transport with three-phonon scattering and randomly sampled four-phonon processes, after a fit of force constants to given forces (9 atoms, 1,050 three-phonon q-points): 4.1 min on 16 vCPUs (Intel Xeon).", "Together these used 11 vCPU-hours."]}}